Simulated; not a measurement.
{"formula": "Cs5H3I2", "space_group": "C2/m", "property": "electric field gradients and quadrupole couplings", "method": {"name": "r²SCAN+rVV10", "program": "dft", "known_error": "In our tests on 74 crystals, 83 quadrupole couplings of various elements lay typically 10% from the measured ones, and within 25% four times in five, though small ones can be far off."}, "notes": ["The gradients are for atoms at rest. Vzz is the tensor's principal value of largest size. A coupling is the size of eQVzz/h, for the isotope's tabulated quadrupole moment Q (Stone, IAEA, INDC(NDS)-0833, 2021). A site's number counts its element's sites in the structure's order.", "Spin–orbit coupling is left out, which can move the gradients at and beside I. In our tests it moved some heavy elements' by next to nothing, and Bi's in Bi₂Se₃ by over half.", "Our tests had no ²H.", "The remaining notes are on the crystal's structure and ground state.", "The gap in r²SCAN+rVV10 is typically 20 to 30% too narrow, by our tests."], "caution": "Some of these results are doubtful; see the notes after them.", "structure": {"cell": {"a": 16.817, "b": 4.979, "c": 11.987, "beta": 124.36}, "sites": [["Cs", "2a", 0, 0, 0], ["Cs", "4i", 0.0729, 0, 0.4072], ["Cs", "4i", 0.3109, 0, 0.1783], ["H", "2d", 0, 0.5, 0.5], ["H", "4i", 0.1168, 0, 0.878], ["I", "4i", 0.3256, 0, 0.7306]], "relaxed_in": "r²SCAN+rVV10", "starting_structure": "a calculated one from the Alexandria database"}, "values": {"sites": {"Cs1": {"Vzz_1e21_V_per_m2": -7.68, "asymmetry": 0.12, "isotope": "133Cs", "quadrupole_coupling_size_MHz": 0.637, "highest_NQR_line_MHz": 0.136}, "Cs2": {"Vzz_1e21_V_per_m2": 3.68, "asymmetry": 0.27, "isotope": "133Cs", "quadrupole_coupling_size_MHz": 0.305, "highest_NQR_line_MHz": 0.065}, "Cs3": {"Vzz_1e21_V_per_m2": -4.43, "asymmetry": 0.06, "isotope": "133Cs", "quadrupole_coupling_size_MHz": 0.367, "highest_NQR_line_MHz": 0.079}, "H1": {"Vzz_1e21_V_per_m2": 0.027, "asymmetry": 0.92, "isotope": "2H", "quadrupole_coupling_size_MHz": 0.0019, "highest_NQR_line_MHz": 0.0018}, "H2": {"Vzz_1e21_V_per_m2": 0.01, "asymmetry": 0.24, "isotope": "2H", "quadrupole_coupling_size_MHz": 0.0007, "highest_NQR_line_MHz": 0.0006}, "I": {"Vzz_1e21_V_per_m2": 1.56, "asymmetry": 0.11, "Vzz_axis": "along a", "isotope": "127I", "quadrupole_coupling_size_MHz": 26.0, "highest_NQR_line_MHz": 7.77}}}, "ground_state": {"method": "r²SCAN+rVV10", "program": "dft", "energy_above_hull_meV_per_atom": 35, "magnetic_order": "none"}, "notes_on_the_results": {"notes": ["By Löwdin's projections, I's p orbital along the axis of Vzz holds 1.78 electrons, and the two across it 1.79 each on average. These counts move charge from anions to cations, so they compare only between sites with like neighbours, and to about 0.03 electron. In our tests an imbalance of under 0.2 electron followed the gradient poorly.", "Where the asymmetry is near 1, Vzz's sign and axis say little."]}, "run_times": {"this_property": ["r²SCAN+rVV10 single point with electric field gradients (10 atoms, 108 k-points): 8 s on 16 vCPUs (AMD EPYC).", "r²SCAN+rVV10 single point (10 atoms, 108 k-points): 21 s on 16 vCPUs (Intel Xeon).", "Together these used 7.7 vCPU-minutes."]}}